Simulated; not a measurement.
{"step": "SiH3CH3* → SiH2CH3* + H*", "covered_by": "F*, 21 in the cell, or 16.9 a nm²", "face": "tetragonal WSi₂(112)", "about": "Part of a network of reactions for the thermal atomic layer deposition of WSi2 on itself. The slab was cut from the crystal at rev-vdW-DF2's lattice (a = 3.226, c = 7.858 Å), and is 8.4 Å thick, with its lowest 57% of atoms held and Si outermost. In rev-vdW-DF2 it had the lowest surface energy of 19 endings of 9 low-index faces that aren't polar, each in its smallest cell, at chemical potentials midway between those of the film's equilibria with its two neighbouring solids. In rev-vdW-DF2's tests of this slab with Cl, CO and an adatom, a finer k-mesh than the energies' moved an energy of adsorption by up to 0.005 eV (0.3%), a wider cell (where the site was the same) by 0.04 eV (2.4%), and more held layers by 0.09 eV (5.5%), where the percentages are of those energies' mean size. Its outer atoms shift off their symmetric places, in patterns that lie within 0.02 eV a cell of one another. The film is taken to be this form of the crystal, though it may grow in another, or be amorphous.", "method": "Plane-wave PAW DFT in our DFT code. rev-vdW-DF2 made the structures and vibrations, from starts that learned potentials proposed, and r²SCAN+rVV10, optB88-vdW and RPBE are single points on those structures. optB88-vdW is close kin to rev-vdW-DF2, so their agreement shows little. RPBE has no dispersion, so it binds large fragments too weakly, to the slab and to each other. A star marks what is adsorbed. Energies are electronic, with no zero-point energy unless they say so. PET-MAD ran with D3 dispersion. The slab is W24Si60, with its lowest 48 atoms held, in a cell of 1.24 nm² by 27.5 Å, with a dipole correction. Its k-mesh is 2×2 shifted for structures and 3×3 for energies, which are extrapolated from a Gaussian smearing of 0.2 eV. Each energy had a search for lower electronic states. rev-vdW-DF2's also tested for a magnet, and the other methods have spin only where it found one. In a bond or a structure the slab's atoms are marked (s) and the layer's (l), and z is from the slab's highest atom under the layer alone. Atoms count as bonded within 1.22 times the sum of their covalent radii plus 0.1 Å, and hollows of different stacking aren't told apart. Wavenumbers are with the slab held still, so by the reduced mass the stretch of a bond to one of its atoms is too low, by up to about half where that atom is much the lighter. The layer is held still too, so the stretch of a heavy atom's bond to one of its light atoms can be several times too low. The layer's copies are spectators, and whatever the equation names is added to them. Every structure has that same count, which stay whole on the slab but are arranged anew, and its energy is taken against the layer alone, as its own search arranged it, which needn't be the lowest way. What is added can squeeze the spectators into the rest of a small cell, which can cost more than on a wide face at this coverage. Only a metal atom that is added, bare or in a complex, may bond to spectators, and not if one of its ligands is their like. Any other bond to one counts as another species, and so as another step. Whether such a layer would form, or last at a process's temperature, isn't tested here. Each reactant and product is at its lowest found, in a cell of its own with the whole layer. But SiH3CH3* was sought by landing the free molecule, so a lower form may lie behind a barrier. A path may pass through such a form, and the values still count from the given one.", "the_layer_alone_in_rev-vdW-DF2": {"copies_by_their_bonds": {"F to 1 Si": 13, "F to 1 Si and 1 W": 4, "F to 2 Si": 4}, "it_rebuilds_the_face": "It moves atoms of the slab by up to about 1.4 Å."}, "search": "The learned potential PET-MAD began 18 scans and 40 guesses with the bonds half made, tried tops in 64 further arrangements of the spectators, and refined the lowest. DFT tried 2 of its lowest paths, and a lower one may exist. Moves between sites, of the spectators too, are taken to be faster than the step.", "known_errors": ["Against 15 barriers of small molecules on Ru, Rh, Ir and NiAl, derived from measurements (three are those of functionals that match molecular beams, one of them RPBE), the mean absolute error was 0.41 eV (46% of the mean size) in rev-vdW-DF2, 0.50 (55%) in r²SCAN+rVV10, 0.35 (39%) in optB88-vdW and 0.16 (18%) in RPBE. On average rev-vdW-DF2 put the 7 from the gas 0.56 eV (77%) too low, the 5 splittings on the surface 0.29 eV (31%) too low and the 3 recombinations 0.28 eV (22%) too high. In rev-vdW-DF2, 29 differences between them of over 0.2 eV (0.87 on average) were 58% off, and 86% had the right sign. So rev-vdW-DF2 missed our pass mark (0.2 eV and 25%, with differences under 50% off and 85% right in sign). RPBE met it. Trends between faces are barely tested. No measured case had a halogen, a precursor or a large ligand, or was on Mo or a silicide.", "That check is of clean faces. Among spectators only two values were checked, water's binding among O on Ru and CO's barrier to burning among O on Rh (with 0.44 of a layer, against the measured 0.5), and the mean absolute error was 0.18 eV (20% of the mean size) in rev-vdW-DF2, 0.33 (37%) in r²SCAN+rVV10, 0.18 (21%) in optB88-vdW and 0.27 (30%) in RPBE. These are too few for a pass.", "A lower arrangement may exist. A fragment that is no step's reactant has seldom had such a start.", "Of 161 random states and tops on covered faces, a search twice as long from another seed found one lower by over 0.1 eV for 29 (18%), by 1.12 eV at most, and only a higher one for 25. It found one for 1 of the 2 that had none.", "In 14 random cases with no spin in the narrower cells, VASP's r²SCAN+rVV10 gave the saddles' heights over their two ends within 0.008 eV of this program's on average (1.0% of their mean size), and 0.04 eV at worst."], "outcome": "The top is a saddle that was converged on DFT's forces, with a negative curvature along its mode. DFT relaxations from its two sides gave the structures before and after it. Those could stop at 0.05 eV/Å, so either may be a shelf and no true minimum.", "top_above_the_reactants_eV": {"covered": {"r²SCAN+rVV10": 1.72, "optB88-vdW": 1.85, "RPBE": 2.37}, "clean": {"rev-vdW-DF2": 0.33, "r²SCAN+rVV10": 0.34, "optB88-vdW": 0.42, "RPBE": 0.47}}, "top_above_the_free_molecule_eV": {"covered": {"r²SCAN+rVV10": 1.38, "optB88-vdW": 1.42, "RPBE": 2.57, "signs": "agree"}, "clean": {"rev-vdW-DF2": 0.01, "r²SCAN+rVV10": 0.02, "optB88-vdW": 0.04, "RPBE": 0.62}}, "top_above_the_products_eV": {"covered": {"r²SCAN+rVV10": 1.6, "RPBE": 1.49}, "clean": {"rev-vdW-DF2": 1.5, "r²SCAN+rVV10": 1.68, "RPBE": 1.67}}, "reaction_energy_eV": {"covered": {"rev-vdW-DF2": 0.28, "r²SCAN+rVV10": 0.12, "optB88-vdW": 0.32, "RPBE": 0.88, "range": "0.76 eV, 190% of their mean size (0.20 eV without RPBE)", "signs": "agree"}, "clean": {"rev-vdW-DF2": -1.17, "r²SCAN+rVV10": -1.35, "optB88-vdW": -1.15, "RPBE": -1.19}}, "rise_of_the_top_from_the_clean_face_eV": {"r²SCAN+rVV10": 1.37, "optB88-vdW": 1.38, "RPBE": 1.95, "signs": "agree"}, "rates": {"about": "By transition-state theory, at kT/h over the highest in free energy of the top and the two sides, with no tunnelling, diffusion or count of equivalent paths. Where two fragments meet, a constant is per site, and is to be multiplied by both coverages. The adsorbate's atoms vibrate harmonically on a rigid slab, with imaginary modes and those under 50 cm⁻¹ raised to that, which understates the entropy of what is loosely bound. They leave out the layer's own vibrations and the entropy of its arrangements.", "°C": [200, 300, 400], "forward": {"rev-vdW-DF2_zero_point_change_to_the_top_eV": -0.03, "rev-vdW-DF2_prefactor_over_the_top_at_300_°C_per_s": "1.8e+11", "log10_rate_constant_per_s": {"rev-vdW-DF2": [-8.1, -4.7, -2.4], "r²SCAN+rVV10": [-6.8, -3.7, -1.4], "optB88-vdW": [-8.1, -4.7, -2.4], "RPBE": [-13.7, -9.3, -6.3], "range": [6.9, 5.6, 4.9], "range_without_RPBE": [1.3, 1.0, 1.0]}}, "backward": {"rev-vdW-DF2_zero_point_change_to_the_top_eV": -0.03, "rev-vdW-DF2_prefactor_over_the_top_at_300_°C_per_s": "7.3e+12", "log10_rate_constant_per_s": {"rev-vdW-DF2": [-3.5, -0.6, 1.4], "r²SCAN+rVV10": [-3.9, -0.9, 1.1], "optB88-vdW": [-3.1, -0.3, 1.7], "RPBE": [-2.7, 0.0, 2.0], "range": [1.2, 0.9, 0.9], "range_without_RPBE": [0.8, 0.6, 0.6]}}, "from_the_gas": {"about": "Of an ideal gas that is trapped at every collision, and then either leaves or takes this step, on 15 sites a nm². It assumes a free way to where the path begins, which may be a ready hole in the layer, so the real chance may be orders of magnitude lower.", "collisions_per_site_and_s_at_10_Pa": [12000.0, 11000.0, 10000.0], "log10_chance_per_collision_if_the_way_in_is_free": {"rev-vdW-DF2": [-20.4, -17.4, -15.3], "r²SCAN+rVV10": [-18.9, -16.2, -14.2], "optB88-vdW": [-19.2, -16.4, -14.4], "RPBE": [-31.5, -26.6, -23.1], "range": [12.6, 10.4, 8.9], "range_without_RPBE": [1.5, 1.2, 1.1]}}}, "in_rev-vdW-DF2": {"apart": {"SiH3CH3*": "it lies clear of the slab", "SiH2CH3*": "Si to 1 Si", "H*": "H to 1 W"}, "along_the_path": {"before": {"eV_against_the_top_on_the_structures_mesh": -0.74, "parting_Si5–H6_Å": 1.6, "bonded": "H to 1 Si"}, "top": {"eV_against_the_top_on_the_structures_mesh": 0.0, "parting_Si5–H6_Å": 1.91, "bonded": "Si to 1 Si; H to 1 Si"}, "after": {"eV_against_the_top_on_the_structures_mesh": -0.88, "parting_Si5–H6_Å": 3.09, "bonded": "Si to 1 Si; H to 2 Si"}}, "at_the_top": {"bonds_to_the_slab_Å": {"Si5–Si(s)": [2.66]}, "own_bonds_Å": {"C1–H2": 1.1, "C1–H3": 1.1, "C1–H4": 1.09, "C1–Si5": 1.86, "Si5–H7": 1.48, "Si5–H8": 1.49}, "bader_charge_e": -0.06, "bader_charges_e": {"C1": -0.73, "H2": 0.03, "H3": 0.06, "H4": 0.07, "Si5": 2.35, "H6": -0.62, "H7": -0.61, "H8": -0.6}, "work_function_eV": {"the_layer_alone": 6.75, "with_it": 5.73}, "wavenumbers_cm-1": "637i 72 95 126 172 231 247 434 612 666 698 808 825 877 913 1230 1387 1405 1759 2203 2230 2930 3039 3092", "to_the_nearest_spectators_Å": ["H6–F(l) 2.23", "H6–F(l) 2.25", "H7–F(l) 2.65"]}}, "notes": ["The two faces' tops are bound in unlike ways, so their difference includes a change of path.", "In RPBE the reactant lies above the free molecule at this structure, so barriers and rates from that state mean little there."], "doubts": ["Some of these results are doubtful; see the notes after them."], "notes_on_the_results": {"doubts": ["SiH3CH3*, with the layer, moves an atom of the slab by about 1.16 Å, so it doesn't simply lie on the face as that was cut.", "SiH2CH3*, with the layer, moves an atom of the slab by about 1.14 Å, so it doesn't simply lie on the face as that was cut.", "In rev-vdW-DF2 1 of 5 starts of SiH2CH3* on the clean face didn't stay as they were. The lowest of those became SiHCH3* + H*, 0.37 eV below the given state, which may be short-lived.", "H*, with the layer, moves an atom of the slab by about 1.2 Å, so it doesn't simply lie on the face as that was cut.", "The top, with the layer, moves an atom of the slab by about 1.43 Å, so it doesn't simply lie on the face as that was cut."]}, "run_times": ["a search for a fragment's layers with the learned potential PET-MAD (113 atoms): 4,293 s on 16 vCPUs (AMD EPYC).", "anneals by molecular dynamics, and relaxations with a learned potential, and not DFT (105 atoms): 107 s on one shared H100.", "relaxations with a learned potential, and not DFT (105 atoms): 2 s on one shared H100.", "rev-vdW-DF2 relaxation of a slab in our DFT code, 5 runs (105 atoms): 83 to 104 s each on 16 vCPUs (AMD EPYC, Intel Xeon).", "rev-vdW-DF2 single point on a slab in our DFT code, with a search for lower electronic states, 4 runs (105 to 113 atoms): 25 to 383 s each on 16 vCPUs (AMD EPYC, Intel Xeon).", "a search for a fragment's poses with the learned potential PET-MAD (92 atoms): 195 s on 16 vCPUs (AMD EPYC).", "a search for a step's saddles with the learned potential PET-MAD, 2 runs (92 to 113 atoms): 1,197 to 1,704 s each on 16 vCPUs (AMD EPYC, Intel Xeon).", "a search for a fragment's poses among spectators with the learned potential PET-MAD (113 atoms): 913 s on 16 vCPUs (AMD EPYC).", "rev-vdW-DF2 search for a saddle and its ends in our DFT code, with the learned potential PET-MAD choosing the steps (113 atoms): 1,202 s on 16 vCPUs (Intel Xeon).", "r²SCAN+rVV10 single point on a slab in our DFT code, with a search for lower electronic states, 2 runs (105 to 113 atoms): 225 to 257 s each on 16 vCPUs (Intel Xeon).", "optB88-vdW single point on a slab in our DFT code, with a search for lower electronic states, 2 runs (105 to 113 atoms): 109 to 119 s each on 16 vCPUs (Intel Xeon).", "RPBE single point on a slab in our DFT code, with a search for lower electronic states, 2 runs (105 to 113 atoms): 44 to 103 s each on 16 vCPUs (Intel Xeon).", "rev-vdW-DF2 force constants of an adsorbate by finite differences in our DFT code, 2 runs (113 atoms): 398 to 415 s each on 16 vCPUs (Intel Xeon)."]}